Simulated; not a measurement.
{"formula": "Ti2SiAs3", "space_group": "P-4m2", "property": "optical response and colour of a metal", "method": {"name": "r²SCAN", "program": "dft", "known_error": "In our tests on 21 metals, its reflectance near 633 nm missed the measured one by 4 percentage points in the median, but by 19 to 28 in copper, TiN and AuAl₂, and in an earlier test by 38 in VN."}, "notes": ["The spectrum is that of independent particles, without local fields or spin–orbit coupling. The free electrons' damping isn't calculated, but taken as 0.1 eV. The transitions between bands are smeared by 0.1 eV, and their lifetimes, which would smooth peaks and dips, are left out.", "A reflectance is a flat surface's at normal incidence, and the colour is that of its mirror reflection in daylight. They and ε are means over polarisations. The film is free-standing and has that mean ε, and the sunlight is AM1.5G. The sphere is far smaller than the wavelength, and a value for a range is a mean over photon energy.", "The lowest plasmon is taken as the first energy at which ε₁ rises through zero with an ε₂ under 2, or under 5 if that zero is sharp. The strongest peak of energy loss can lie far higher. Over 8 eV ε₁ often grazes zero, so the plasmon can be many eV wide, and another zero could have counted. Its energy hasn't been tested against measurement."], "values": {"unscreened_plasma_energy_of_free_electrons_eV": 3.51, "least_unscreened_plasma_energy_over_polarisations_eV": 1.74, "polarisation_of_plasmon_and_onset": "across c", "lowest_plasmon_eV": 19.61, "interband_onset_eV": null, "reflectance_percent": {"450 nm": 55, "550 nm": 56, "633 nm": 53, "650 nm": 52}, "permittivity_at_633_nm": {"ε1": 22, "ε2": 25}, "interband_ε2": {"0.5 eV": 25, "0.75 eV": 24, "1 eV": 19, "1.25 eV": 16, "1.5 eV": 17, "2 eV": 26, "3 eV": 23, "5 eV": 14}, "colour_CIELAB": {"L*": 79, "a*": -1, "b*": 0, "C*": 1}, "sunlight_absorbed_by_an_opaque_piece_percent": 47, "daylight_through_a_10_nm_film_percent": 14, "width_of_hyperbolic_range_eV": 0.0, "absorption_of_a_small_sphere_in_water_um2_per_um3": {"400 to 700 nm": 7.9, "700 to 1350 nm": 3.6}, "mean_interband_ε2_from_800_to_2500_nm": 20}, "structure": {"cell": {"a": 3.519, "c": 7.82}, "sites": [["Ti", "2g", 0, 0.5, 0.2609], ["Si", "1a", 0, 0, 0], ["As", "1b", 0.5, 0.5, 0], ["As", "2g", 0, 0.5, 0.6124]], "relaxed_in": "r²SCAN", "starting_structure": "a calculated one, made by putting other elements into a structure from the Materials Project or the Crystallography Open Database and relaxing it with the learned potential PET-OMat"}, "ground_state": {"method": "r²SCAN", "program": "dft", "energy_above_hull_meV_per_atom": 77, "magnetic_order": "none"}, "notes_on_the_results": {"notes": ["The free electrons' plasma energy is 3.51 eV (4.1 across c and 1.7 along c). The plasmon is given for light polarised across c, where the crystal conducts best. That polarisation's ε₁ first rises through zero at 0.74 eV, but with an ε₂ of 31 that is too damped to count as a plasmon. The lowest zero that is sharp, or has little loss, is the plasmon at 19.61 eV.", "Up to 8 eV, the mean ε₂ of the transitions between bands has a local peak of 30 at 2.2 eV. For light polarised across c, the ε₂ of the transitions between bands is already over 1 at 0.3 eV, the lowest energy that is looked at, so no onset is given. A clear window, in which it stays under 1 just above the plasmon, is looked for only where the plasmon lies under 5 eV.", "The absorption of a small sphere of it in water has no strong, clear peak between 0.5 and 5 eV, but rises to 39 μm² per μm³ by 5 eV. The sphere's plasmon needs ε₁ near −3.5 and a small ε₂.", "From 3.69 eV to 4.26 eV, ε₁ is negative for one polarisation and positive for another, and that is the widest of several such stretches. But to count as hyperbolic it has to be larger in size than ε₂ in both, and no such range is 0.05 eV wide. Within that stretch it comes nearest at 4.16 eV, where ε is −5.4 + 20i across c and 0.96 + 18i along c."]}, "run_times": {"this_property": ["r²SCAN single point with independent-particle optics (6 atoms, 576 k-points, 77 bands, k·p interpolation between the k-points): 80 s on 4 vCPUs (Intel Xeon)."]}}